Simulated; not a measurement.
{"formula": "Hf2Al6Si", "space_group": "C2/m", "property": "plasma frequency and Fermi velocity", "method": {"name": "r²SCAN", "program": "The DFT code and BoltzTraP2 26.3.1", "known_error": "In our tests on 28 metals, its plasma frequencies missed the measured ones by 13% in the median and were mostly too high, most of all in the magnets Fe and FeSn, at 1.7 and 2.6 times the measured."}, "notes": ["BoltzTraP2 interpolated the bands from 1074 irreducible k-points. The sums over the Fermi surface are at 300 K, without spin–orbit coupling. The plasma frequency is Drude's, unscreened. All electrons are taken to have one mean free path λ, which isn't calculated. Correlations that make electrons heavier are left out."], "structure": {"cell": {"a": 13.148, "b": 3.91, "c": 6.354, "beta": 111.53}, "sites": [["Hf", "4i", 0.4477, 0, 0.7022], ["Al", "4i", 0.1058, 0, 0.6604], ["Al", "4i", 0.2241, 0, 0.3481], ["Al", "4i", 0.3243, 0, 0.997], ["Si", "2a", 0, 0, 0]], "relaxed_in": "r²SCAN", "starting_structure": "a calculated one from the Alexandria database"}, "values": {"plasma_frequency_eV": 4.55, "rms_fermi_velocity_1e5_m_per_s": 5.71, "resistivity_times_mean_free_path_1e-16_ohm_m2": 14.7, "lowest_plasma_frequency_eV": 3.73, "highest_plasma_frequency_eV": 5.03, "resistivity_times_mean_free_path_along_best_axis_1e-16_ohm_m2": 12.2, "resistivity_times_mean_free_path_along_worst_axis_1e-16_ohm_m2": 20.1}, "ground_state": {"method": "r²SCAN", "program": "dft", "energy_above_hull_meV_per_atom": 99, "magnetic_order": "none"}, "notes_on_the_results": {"notes": ["The plasma frequency is 5.03 eV at 12° from [10−1], 4.79 along b and 3.73 at 29° from [101], with a root mean square of 4.55. On their own k-mesh, these sums have 0.41 states per eV and atom at the Fermi level.", "The resistivity times λ is 12.2 × 10⁻¹⁶ Ω m² at 14° from [10−1], 13.9 along b and 20.1 at 26° from [101], with a harmonic mean of 14.7."]}, "run_times": {"this_property": ["r²SCAN single point with band energies, 5 runs (9 atoms, 300 k-points): from 7 s (bands at 320 k-points) to 18 s (bands at 414 k-points) on 16 vCPUs, summing to 60 s.", "BoltzTraP2, band interpolation and Boltzmann transport, 3 runs (9 atoms, 5 bands): from 4 s (146 irreducible k-points) to 10 s (1,074 irreducible k-points) on 4 vCPUs (AMD EPYC), summing to 20 s.", "Together these used 17 vCPU-minutes."]}}